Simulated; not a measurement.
{"formula": "Pb4O2(SO4)(OH)2", "space_group": "P-1", "property": "relaxed structure and formation energy", "method": {"name": "r²SCAN+rVV10", "program": "dft", "known_error": "On molecular and organic crystals with hydrogen in our tests, none with a Hubbard U, it put 14 formation energies 0.1 eV per atom below their measured enthalpies, and made volumes 5% too small, on average. Its competing phases and elements may have used any of our builds. Put on one zero, their energies agreed within 0.13 meV per atom in nine of ten, but about one magnetic run in fifty ended in another state."}, "notes": ["The values with spin–orbit coupling rest on a further run, with no atom moved. All the others leave it out. In our tests on four compounds of Pb, formation energies lay 0.12 eV per atom below measured enthalpies on average without the coupling, and 0.03 below with it.", "The hull is built from a list of measured and predicted phases of these elements, in the same method. Most of those were relaxed by a learned potential and then loosely by DFT, which in a few left the potential's cell as it was.", "Without spin–orbit coupling, which lowers free atoms of Tl, Pb, Bi and Po, the cohesive energy is too high.", "A label such as Pb1 counts that element's sites, in the structure's order.", "The formation energy is relative to fcc Pb, H₂ molecules, orthorhombic S₈ and O₂ molecules.", "Our list of phases has no other structure of this formula, so none was compared.", "The gap in r²SCAN+rVV10 is typically 20 to 30% too narrow, by our tests."], "structure": {"cell": {"a": 6.315, "b": 7.399, "c": 10.263, "alpha": 74.94, "beta": 79.34, "gamma": 87.71}, "sites": [["Pb", "2i", 0.1775, 0.0034, 0.1804], ["Pb", "2i", 0.2305, 0.4896, 0.1768], ["Pb", "2i", 0.2297, 0.6136, 0.5327], ["Pb", "2i", 0.2476, 0.117, 0.5059], ["H", "2i", 0.1339, 0.7127, 0.8367], ["H", "2i", 0.4585, 0.8387, 0.788], ["S", "2i", 0.2956, 0.2329, 0.8258], ["O", "2i", 0.041, 0.7446, 0.7692], ["O", "2i", 0.113, 0.8986, 0.414], ["O", "2i", 0.125, 0.3051, 0.7414], ["O", "2i", 0.1399, 0.4171, 0.407], ["O", "2i", 0.2639, 0.3135, 0.9453], ["O", "2i", 0.2785, 0.0262, 0.8693], ["O", "2i", 0.3998, 0.2025, 0.2475], ["O", "2i", 0.4901, 0.7092, 0.2617]], "relaxed_in": "r²SCAN+rVV10", "before_relaxation": {"source": "a calculated one from the Materials Project", "space_group": "P-1", "cell": {"a": 6.48, "b": 7.597, "c": 10.544, "alpha": 75.58, "beta": 79.02, "gamma": 88.15}, "sites": [["Pb", "2i", 0.1793, 0.0045, 0.1805], ["Pb", "2i", 0.2169, 0.4809, 0.1796], ["Pb", "2i", 0.2273, 0.6179, 0.5254], ["Pb", "2i", 0.2411, 0.118, 0.5053], ["H", "2i", 0.1512, 0.7433, 0.8226], ["H", "2i", 0.462, 0.8344, 0.7997], ["S", "2i", 0.298, 0.2375, 0.8257], ["O", "2i", 0.0477, 0.7596, 0.7641], ["O", "2i", 0.1154, 0.898, 0.4124], ["O", "2i", 0.1354, 0.301, 0.7384], ["O", "2i", 0.1376, 0.4129, 0.4067], ["O", "2i", 0.2566, 0.3212, 0.9407], ["O", "2i", 0.284, 0.0345, 0.8718], ["O", "2i", 0.4005, 0.2051, 0.2405], ["O", "2i", 0.4876, 0.7053, 0.2569]]}}, "values": {"formation_energy_eV_per_atom": -1.4, "energy_above_hull_meV_per_atom": 0, "cohesive_energy_eV_per_atom": 4.26, "band_gap_eV": 3.05, "gap_is_direct": false, "least_direct_gap_eV": 3.39, "density_g_per_cm3": 7.23, "volume_Å3_per_atom": 15.17, "magnetic_order": "none", "formation_energy_with_spin_orbit_eV_per_atom": -1.327, "band_gap_with_spin_orbit_eV": 2.95, "least_direct_gap_with_spin_orbit_eV": 3.23, "dimensions_of_bonding": 1, "is_polar": false, "nearest_neighbours_Å": {"H–O": 0.97, "S–O": 1.48, "Pb–O": 2.25}, "neighbours": {"Pb1": "6 O (3 at 2.28 to 2.38 and 3 at 2.85 to 2.94 Å) [2 more O at 3.04 to 3.10 Å]", "Pb2 and Pb3": "6 O (3 at 2.25 to 2.37 and 3 at 2.70 to 2.96 Å) [1 more O at 3.42 to 3.44 Å]", "Pb4": "4 O at 2.27 to 2.57 Å [PbO₄, all to one side, with angles of 71 to 121°; 1 more O at 3.06 Å]", "H1": "1 O at 0.97 Å, facing 1 O at 2.96 Å (O–H···O 120°, beyond van der Waals contact)", "H2": "1 O at 0.97 Å, facing 1 O at 2.01 Å (O–H···O 149°)", "S": "4 O (2 at 1.48, 1 at 1.49 and 1 at 1.50 Å)", "O1": "1 H at 0.97 Å and 3 Pb (1 at 2.37, 1 at 2.38 and 1 at 2.88 Å, the nearest two 99° apart)", "O2 and O4": "4 Pb at 2.25 to 2.33 Å", "O3 and O8": "1 S at 1.49 to 1.50 Å and 3 Pb at 2.70 to 2.94 Å", "O5": "1 S at 1.48 Å and 2 Pb at 2.85 and 2.96 Å", "O6": "1 S at 1.48 Å", "O7": "1 H at 0.97 Å and 3 Pb (1 at 2.34, 1 at 2.38 and 1 at 2.57 Å)"}, "shortest_distances_of_other_pairs_Å": {"Pb–Pb": 3.56}, "lowest_mixture_of_other_formulas": [{"formula": "Pb2O(SO4)", "space_group": "C2/m", "share_of_atoms": 0.533, "formation_energy_eV_per_atom": -1.566, "structure_is_from": "the Materials Project"}, {"formula": "Pb3O2(OH)2", "space_group": "P-42_1c", "share_of_atoms": 0.4, "formation_energy_eV_per_atom": -1.21, "structure_is_from": "the Materials Project"}, {"formula": "H2O", "space_group": "R-3", "share_of_atoms": 0.067, "formation_energy_eV_per_atom": -1.067, "structure_is_from": "the Materials Project"}], "energy_above_that_mixture_meV_per_atom": -10}, "measured": ["Measured: density 6.9 g/cm³ (powder, given as specific gravity)."], "notes_on_the_results": {"notes": ["DFT reaches this structure both by itself and after a learned potential has taken the relaxation's first steps. No distortion of lower symmetry was looked for, except any that an order of spins or orbitals brings, so the crystal may be unstable against one.", "Through its 4 to 6 O, each Pb shares faces with 0 to 2 Pb, edges with 3 to 4 Pb, and corners with 0 to 4 Pb (Pb–O–Pb 104 to 138°) and 0 to 3 S. Through its 4 O, S shares corners with 8 Pb.", "The strongest bonds, judged by their lengths, form chains and separate SO₄ groups, and the shortest contact between those is H–O at 2.01 Å. Between atoms other than H it is Pb–O at 2.70 Å.", "No moments survive from a start with parallel spins.", "The band gap is indirect, from Γ to the zone-boundary point k = (0.5, 0, 0). The least direct gap lies at a point near k = (0.12, 0.01, −0.11). Here k is in the reciprocal axes of the conventional cell."]}, "run_times": {"relaxation_and_ground_state": ["The learned potential PET-MAD, first guess at the structure, which DFT may not use (30 atoms): 11 s on 4 vCPUs (Intel Xeon).", "r²SCAN+rVV10 single point, 3 runs (30 atoms): from 8 s (18 k-points) to 13 s (24 k-points, spin-polarised) on 16 vCPUs (AMD EPYC), summing to 33 s.", "r²SCAN+rVV10 relaxation, 3 runs (30 atoms): from 23 s (96 k-points, 2 steps) to 35 s (24 k-points, 11 steps) on 16 vCPUs (AMD EPYC), summing to 84 s.", "r²SCAN+rVV10 single point with band energies, 2 runs (30 atoms, 24 k-points): 18 s (bands at 52 k-points) and 25 s (bands at 114 k-points) on 16 vCPUs (AMD EPYC).", "r²SCAN+rVV10+SOC single point with band energies (30 atoms, 18 k-points, bands at 14 k-points): 34 s on 16 vCPUs (AMD EPYC).", "Together these used 52 vCPU-minutes."]}}